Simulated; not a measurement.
{"formula": "Pb2Cu(BO3)2", "space_group": "P2_1/c", "property": "lattice thermal conductivity", "of": {"temperature_K": 300}, "method": {"name": "the phonons' Boltzmann equation with three-phonon, four-phonon and isotope scattering but none by spins, and wave-like tunnelling between branches, on forces from r²SCAN", "program": "The DFT code, phono3py 4.13 and FourPhonon 1.3, with our own scripts for the force constants", "known_error": "In our test of r²SCAN near 300 K on 7 crystals with such strongly damped phonons, it was typically a factor of 1.4 from the measured value, and mostly too low. None of those was a metal or a magnet, or held hydrogen."}, "notes": ["The crystal is taken as perfectly ordered, and any mixing of its elements on one kind of site, as in a solid solution, would usually lower the conductivity, and greatly if their masses differ widely.", "The conductivity is a mean over directions, for the perfect lattice as it is at 0 K, whether or not that survives to this temperature.", "The force constants were fitted to the forces in 70 randomly displaced supercells, with Born charges found by perturbation theory with PBEsol+U, on the crystal as relaxed in that, with a U of 7 eV on Cu.", "The forces are those of the ferromagnetic state that was calculated, at 0 K. Heat that the spins carry is left out, and so is their scattering of phonons. That scattering would lower the lattice's part, above all where the spins are disordered. In our test at 300 K, MnF₂, MnO and MnTe, and NiO and Fe₂O₃ with a U, came out at 0.7 to 1.4 times their measured conductivities, but Cr₂O₃ at 3.4 times.", "The strongest bonds set the cubic forces' share, which says little of a loosely held atom.", "The carriers' medians are weighted by the heat that each mode carries, and that of the free path needn't be the product of the other two. These medians follow whichever modes still carry the heat, so more scattering can raise them.", "Branches are counted from the lowest at each wavevector.", "The phonons' mesh has 315 wavevectors, and a listed mode's share of the heat is that of all its equivalent wavevectors together. The modes nearest Γ also stand for the longer waves that the mesh misses, so their shares, and those of the lowest frequencies, depend on the mesh.", "Tunnelling between branches is in the conductivity, and is left out of the shares of the heat and of the medians.", "The heat capacity and the diffusivity too are the vibrations' alone.", "Wavevectors q are in the reciprocal axes of the conventional cell.", "The vibrations are calculated without spin–orbit coupling, which can shift them with such heavy atoms.", "The remaining notes are on the crystal's structure and ground state.", "r²SCAN binds monovalent Cu in oxides too weakly against divalent Cu and the metal, by about 0.1 eV for each Cu atom in our test against measurement. So it makes Cu₂O unstable against CuO and Cu, though the real one is stable.", "r²SCAN can choose the wrong magnetic order, or give one to a crystal that really has none."], "caution": "Some of these results are doubtful; see the notes after them.", "structure": {"cell": {"a": 5.661, "b": 8.793, "c": 6.187, "beta": 115.07}, "sites": [["Pb", "4e", 0.3077, 0.1081, 0.6636], ["Cu", "2a", 0, 0, 0], ["B", "4e", 0.2343, 0.7485, 0.8426], ["O", "4e", 0.0089, 0.6814, 0.3207], ["O", "4e", 0.2359, 0.5944, 0.7919], ["O", "4e", 0.4703, 0.6777, 0.4139]], "relaxed_in": "r²SCAN", "starting_structure": "a calculated one from the Materials Project"}, "values": {"conductivity_W_per_m_K": 1.6, "conductivity_by_axis_W_per_m_K": {"a": 1.7, "b": 1.5, "c": 1.5}, "principal_conductivities_W_per_m_K": [1.5, 1.5, 1.7], "isotopically_pure_conductivity_W_per_m_K": 1.6, "conductivity_in_100_nm_grains_W_per_m_K": 1.3, "conductivity_by_axis_within_one_100_nm_grain_W_per_m_K": {"a": 1.3, "b": 1.3, "c": 1.2}, "frequency_below_which_heat_is_carried_in_100_nm_grains_cm-1": {"50%": 39, "90%": 243}, "percent_of_heat_by_the_lowest_three_branches_in_100_nm_grains": 59, "lattice_thermal_diffusivity_mm2_per_s": 0.68, "isochoric_heat_capacity_MJ_per_m3_K": 2.28, "heat_carriers": {"median_free_path_nm": 18, "median_speed_km_per_s": 1.7, "median_lifetime_ps": 9.7, "percent_of_heat_capacity_that_carries_half_the_heat": 0.66}, "frequency_below_which_heat_is_carried_cm-1": {"50%": 33, "90%": 199}, "percent_of_heat_by_frequency_cm-1": {"0 to 50": 68, "50 to 100": 13, "100 to 150": 5, "150 to 200": 3, "200 to 250": 3, "250 to 300": 3, "over 300": 4}, "percent_of_heat_by_branch": {"1": 24, "2": 26, "3": 19, "4": 3, "5": 2, "6": 1, "7 to 66": 25}, "modes_that_carry_the_most_heat": [{"branch": 1, "at": "q = (0, 0, 1/7)", "equivalent_wavevectors": 2, "frequency_cm-1": 15, "speed_km_per_s": 1.9, "lifetime_ps": 94, "percent_of_heat": 4.9}, {"branch": 3, "at": "q = (1/9, 0, 0)", "equivalent_wavevectors": 2, "frequency_cm-1": 28, "speed_km_per_s": 3.7, "lifetime_ps": 25, "percent_of_heat": 4.5}, {"branch": 3, "at": "q = (1/9, 0, −1/7)", "equivalent_wavevectors": 2, "frequency_cm-1": 30, "speed_km_per_s": 3.3, "lifetime_ps": 25, "percent_of_heat": 4.0}, {"branch": 2, "at": "q = (1/9, 0, 0)", "equivalent_wavevectors": 2, "frequency_cm-1": 14, "speed_km_per_s": 2.0, "lifetime_ps": 66, "percent_of_heat": 3.3}, {"branch": 2, "at": "q = (0, 1/5, 0)", "equivalent_wavevectors": 2, "frequency_cm-1": 17, "speed_km_per_s": 2.2, "lifetime_ps": 36, "percent_of_heat": 2.6}, {"branch": 2, "at": "q = (0, 0, 1/7)", "equivalent_wavevectors": 2, "frequency_cm-1": 20, "speed_km_per_s": 2.2, "lifetime_ps": 28, "percent_of_heat": 2.0}, {"branch": 1, "at": "q = (1/9, 0, 0)", "equivalent_wavevectors": 2, "frequency_cm-1": 14, "speed_km_per_s": 1.8, "lifetime_ps": 42, "percent_of_heat": 1.9}, {"branch": 2, "at": "q = (1/9, 1/5, 0)", "equivalent_wavevectors": 4, "frequency_cm-1": 22, "speed_km_per_s": 2.0, "lifetime_ps": 19, "percent_of_heat": 1.8}], "heat_capacity_weighted_anharmonic_linewidth_percent_of_frequency": 4.3, "cubic_forces_at_classical_thermal_displacements_percent_of_harmonic": 14, "four_phonon_percent_of_heat_carrying_phonons_scattering": 15, "tunnelling_percent_of_conductivity": 23}, "ground_state": {"method": "r²SCAN", "program": "dft", "energy_above_hull_meV_per_atom": 5, "magnetic_order": "ferromagnetic", "kind_of_order_is_decided_in_this_method": false}, "notes_on_the_results": {"notes": ["The direction of the lowest principal value lies 2° from the normal to a and b.", "The conductivity would be 14% higher without four-phonon scattering, and unchanged in the relaxation-time approximation.", "Our own correction for the longest sound waves, which phono3py's mesh samples poorly, gives 13% of the conductivity.", "The grains' walls are taken to scatter every phonon. The conductivity in grains includes 0.36 W/(m K) of tunnelling, which was calculated again with the walls' scattering added to the modes' widths. The values by axis within one grain include tunnelling.", "Tunnelling isn't calculated again for the mean values without four-phonon scattering and with one isotope of each element, but is held at 0.36 W/(m K).", "By the fitted force constants, the lowest optical mode at Γ is 55 cm⁻¹, with 96% of its kinetic energy on Pb; and the lowest mode of the waves that double the cell, at q = (0, 1/2, 0), is 33 cm⁻¹, moving the atoms mostly along a, with 75% of its kinetic energy on Pb and 15% on O. Under 40 cm⁻¹ the fit can be off by tens of cm⁻¹, and can hide a weak instability. A mode can be low because its atoms are heavy, so these shares needn't show which atom is held most loosely.", "At 300 K its phonons are strongly damped. Heat then also shifts their frequencies, which is left out, and can change the value by a third or more.", "A separate calculation of its harmonic spectrum, by frozen waves, found no imaginary mode at its own wavevectors.", "The remaining notes are on the crystal's structure and ground state.", "The magnetic order is undecided, since the lowest states are too close to rank with confidence.", "The gap depends on the order: in r²SCAN and on the same k-points, another state, with opposed spins and no net moment, has a gap that is 0.26 eV wider.", "Without a U, the gap in r²SCAN of a compound with moments on an open d shell can be several times too narrow."]}, "run_times": {"this_property": ["Drawing of randomly displaced supercells: 3 s on 4 vCPUs (AMD EPYC).", "r²SCAN single point, 74 runs (spin-polarised): from 15 s (66 atoms, 6 k-points) to 72 s (110 atoms, 12 k-points) on 16 vCPUs, summing to 46 min.", "PBEsol+U single point, 4 runs (22 atoms, spin-polarised): from 8 s (24 k-points, light settings) to 13 s (40 k-points) on 4 vCPUs (AMD EPYC), summing to 44 s.", "PBEsol+U search for the lowest filling of the orbitals, 2 runs (22 atoms, 12 k-points, spin-polarised, light settings): 10 to 27 s each on 4 vCPUs (AMD EPYC).", "PBEsol+U relaxation, 2 runs (22 atoms, spin-polarised): 20 s (40 k-points, 10 steps) and 69 s (144 k-points, 2 steps) on 16 vCPUs.", "PBEsol+U single point with band energies, 3 runs (22 atoms, 144 k-points, spin-polarised): from 22 s (bands at 96 k-points) to 22 s (bands at 44 k-points) on 16 vCPUs (AMD EPYC), summing to 66 s.", "PBEsol+U DFPT permittivity and Born charges with their ground state (22 atoms, 60 k-points, further k-points of its own for the field's response, spin-polarised): 57 s on 16 vCPUs (AMD EPYC).", "phono3py and FourPhonon, phonon Boltzmann transport with three-phonon scattering and randomly sampled four-phonon processes, after a fit of force constants to given forces (22 atoms, 315 three-phonon q-points): 9.3 min on 16 vCPUs (AMD EPYC).", "Together these used 16 vCPU-hours."]}}